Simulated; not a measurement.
{"formula": "Mn2O3(OH)", "space_group": "Pmc2_1", "property": "refractive index and optical absorption", "method": {"name": "r²SCAN+U by independent particles, moved to HSE06's gap, without excitons, local fields, phonons or spin–orbit coupling", "program": "dft", "known_error": "We have no test on magnets, and in our tests on 54 other crystals with direct gaps over 1.2 eV, it missed the refractive index measured below the gap by 3% on average."}, "notes": ["In a magnet one shift for all transitions is crude, and those within an ion's own shell, which colour many such crystals, are missing.", "The onsets share the error of HSE06's gap. In our tests on 44 magnetic insulators of 3d metals, HSE06 missed the measured gap, mostly an edge of absorption, by 0.7 eV on average, and was usually too wide.", "Coordinates of k are in the reciprocal axes of the conventional cell.", "The remaining notes are on the crystal's structure and ground state.", "In our tests on oxides, the gap in r²SCAN with a U missed measured ones by 0.5 eV on average, and was about as often too wide as too narrow.", "r²SCAN+U can choose the wrong magnetic order, or give one to a crystal that really has none."], "values": {"refractive_index_at_long_wavelengths": 2.32, "electronic_permittivity": 5.39, "refractive_index_at_589_nm": 2.45, "refractive_index_at_589_nm_by_polarisation": {"along a": 2.55, "along b": 2.31, "along c": 2.49}, "birefringence_at_long_wavelengths": 0.216, "birefringence_at_589_nm": 0.238, "abbe_number": 13, "onset_of_direct_absorption_at_1_per_μm_eV": 3.23, "onset_above_band_gap_eV": 0.24, "onset_of_direct_absorption_at_10_per_μm_eV": 3.75, "direct_absorption_at_589_nm_per_μm": 0, "efficiency_of_an_ideal_solar_cell_0.5_μm_thick_by_direct_absorption_percent": 2.4}, "structure": {"cell": {"a": 2.87, "b": 4.472, "c": 10.158}, "sites": [["Mn", "2a", 0, 0.2365, 0], ["Mn", "2b", 0.5, 0.2178, 0.2713], ["O", "2a", 0, 0.0245, 0.697], ["O", "2a", 0, 0.4534, 0.3276], ["O", "2b", 0.5, 0.0219, 0.9205], ["O", "2b", 0.5, 0.4085, 0.1018], ["H", "2a", 0, 0.2357, 0.7276]], "relaxed_in": "r²SCAN+U (U = 1.7 eV on Mn)", "starting_structure": "a calculated one from the Alexandria database"}, "ground_state": {"method": "r²SCAN+U", "program": "dft", "energy_above_hull_meV_per_atom": 6, "magnetic_order": "antiferromagnetic"}, "notes_on_the_results": {"notes": ["Every transition is moved up by 1.27 eV, which makes the least direct gap 3.23 eV, as in HSE06. The band gap in HSE06 is 2.99 eV, and without phonons nothing is absorbed between the two.", "The transition across r²SCAN+U's least direct gap, at the zone-boundary point k = (0.5, 0, 0.5), is forbidden or nearly so: its Kane energy 2|p|²/m is under 0.01 eV. No transition at that point up to 3.0 eV higher has a mean Kane energy of 1 eV.", "Up to 10 eV, the mean ε₂, smoothed by 0.1 eV, has a peak of 7.9 at 4.8 eV.", "Sunlight (AM1.5G) offers 1.9 mA/cm² above the band gap of 2.99 eV, of which a film 500 nm thick on a mirror, with no reflection at its front, absorbs 1.0 by direct transitions. With only the radiative loss of a perfect absorber with that gap, a film's efficiency would be 2.4%."]}, "run_times": {"this_property": ["HSE06 single point with band energies (14 atoms, 64 k-points, bands at 5 k-points, spin-polarised): 34 s on 16 vCPUs (Intel Xeon).", "r²SCAN+U single point with independent-particle optics (14 atoms, 294 k-points, 147-point k-mesh for the optics, 109 bands, k·p interpolation between the k-points, spin-polarised): 51 s on 16 vCPUs (Intel Xeon).", "r²SCAN+U single point with independent-particle optics (14 atoms, 294 k-points, 1 k-point for the optics, 39 empty bands, spin-polarised): 1.7 min on 16 vCPUs (Intel Xeon).", "Together these used 50 vCPU-minutes."]}}